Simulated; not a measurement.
{"formula": "La2Ni3RhSi4", "space_group": "P-4m2", "property": "magnetic moments under pressure", "method": {"name": "r²SCAN, from cells of slightly less and more volume with the shape and atoms relaxed, at 0 K", "program": "dft", "known_error": "In our tests of r²SCAN on three strongly magnetic metals, the net moment's fall with pressure was within 12% of the measured one in two of them, but three times too small in YFe₂, and in 29 crystals whose d ln m/d ln V was 1 or more, another meta-GGA found no magnetic order in half, and typically differed by a factor of two in the rest."}, "caution": "The crystal's structure or ground state is in some doubt; see the notes after the results.", "values": {"log_moment_slope_with_log_volume": 2.95, "hydrostatic_bulk_modulus_GPa": 133}, "structure": {"cell": {"a": 4.072, "c": 9.882}, "sites": [["La", "2g", 0, 0.5, 0.2587], ["Ni", "1a", 0, 0, 0], ["Ni", "2g", 0, 0.5, 0.6199], ["Rh", "1b", 0.5, 0.5, 0], ["Si", "1c", 0.5, 0.5, 0.5], ["Si", "1d", 0, 0, 0.5], ["Si", "2g", 0, 0.5, 0.8709]], "relaxed_in": "r²SCAN", "starting_structure": "a calculated one from the Alexandria database"}, "ground_state": {"method": "r²SCAN", "program": "dft", "energy_above_hull_meV_per_atom": 17, "magnetic_order": "antiferromagnetic", "kind_of_order_is_decided_in_this_method": false}, "notes_on_the_results": {"notes": ["With 2% less and more volume (steps of 0.02 in ln V), and the shape and atoms relaxed, in the same magnetic order, the pressure changes by +2.78 and −2.54 GPa, which is a bulk modulus of 133 GPa. Each 1% of volume changes a by 0.32% and c by 0.36%.", "The integral of the spin density's size, which is 0.06 μB per atom, changes by −6.44% when squeezed and by +5.38% when stretched, so d ln m/d ln V is 2.95.", "The remaining notes are on the crystal's structure and ground state.", "The magnetic order is undecided, since the lowest states are too close to rank with confidence. DFT often gives a metal weak moments that the real one lacks, so this one's may not be real."]}, "run_times": {"this_property": ["r²SCAN relaxation in a fixed cell, 7 runs (20 atoms, 288 k-points, spin-polarised): from 44 s (1 step) to 2.0 min (5 steps) on 16 vCPUs (AMD EPYC), summing to 9.8 min."]}}